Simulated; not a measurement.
{"formula": "TmRuGa3", "space_group": "Pm-3m", "property": "Mössbauer parameters", "of": {"nucleus": "99Ru"}, "method": {"name": "r²SCAN", "program": "our DFT code", "known_error": "In our tests its isomer shifts missed 11 measured ones by 0.06 mm/s on average, of a range of 1.9."}, "notes": ["The parameters are for atoms at rest. Velocities are for the γ ray of 89.4 keV. The coupling is eQVzz, for the excited level's tabulated quadrupole moment Q of +231 mb (Stone, IAEA, INDC(NDS)-0833, 2021).", "The isomer shift is against Ru metal, from the density at the nucleus by a straight line that is fitted to the measured shifts of 11 sites. Four of those are complex ions, which we calculated in salts of our own choice. We haven't compared this nucleus's calculated couplings with measured ones. Any hyperfine field from the 4f moments of Tm is left out.", "The remaining notes are on the crystal's structure and ground state.", "Tm is calculated as trivalent, with its 4f electrons held in the core, so their moment and levels are left out. Its PAW file is pslibrary's, regenerated with an added f projector that was set by agreement with VASP."], "caution": "Some of these results are doubtful; see the notes after them.", "structure": {"cell": {"a": 6.331}, "sites": [["Tm", "3c", 0, 0.5, 0.5], ["Ru", "3d", 0.5, 0, 0], ["Ga", "1b", 0.5, 0.5, 0.5], ["Ga", "8g", 0.2119, 0.2119, 0.2119]], "relaxed_in": "r²SCAN", "starting_structure": "a measured one from the Crystallography Open Database"}, "values": {"sites": {"Ru": {"isomer_shift_mm_per_s": -0.4, "quadrupole_coupling_mm_per_s": 0.22, "Vzz_1e21_V_per_m2": 2.84, "asymmetry": 0, "Vzz_axis": "along ⟨100⟩"}}}, "ground_state": {"method": "r²SCAN", "program": "our DFT code", "energy_above_hull_meV_per_atom": 0, "magnetic_order_without_4f_moments": "none"}, "notes_on_the_results": {"notes": ["At Ru, a coarser mesh of k-points changes the quadrupole coupling by 0.02 mm/s.", "By Löwdin's projections, Ru's d orbitals hold 7.48 electrons, and dxy + dx²−y² − (dxz + dyz)/2 − dz² is +0.08, with z along the axis of Vzz. These counts move charge from anions to cations, so they compare only between sites with like neighbours, and to about 0.03 electron. A positive imbalance makes Vzz more positive, but uneven p orbitals, which aren't counted, often outweigh it."]}, "run_times": {"this_property": ["Our DFT code, r²SCAN single point with electric field gradients, 2 runs (15 atoms): 23 s (500 k-points) and 33 s (686 k-points) on 4 vCPUs (AMD EPYC).", "Our DFT code, r²SCAN single point (15 atoms, 500 k-points): 30 s on 4 vCPUs (AMD EPYC).", "Together these used 5.7 vCPU-minutes."]}}